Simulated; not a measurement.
{"formula": "MgNb4VO12", "space_group": "P1", "property": "effective masses", "method": {"name": "r²SCAN+U without spin–orbit coupling or phonons, as the bare bands' conductivity masses, averaged over each edge's carriers at 300 K", "program": "The DFT code and BoltzTraP2 26.3.1"}, "notes": ["A carrier's mass is the harmonic mean over directions.", "The distance to the next band is the least at one k-point, among the states within 0.1 eV of the edge.", "The moments are held in their order, which a real crystal may have lost at 300 K. Another order, even of nearly the same energy, can halve or double a heavy mass.", "Values are capped at 50 mₑ. A heavier mass is only rough, and the interpolation's noise can make it far too light.", "The calculated cell is nearly 4 copies of a smaller one. That folds the bands, so the next band can be the same one, brought from another wavevector.", "These masses can depend strongly on the U, and with the same U two codes differed by a quarter in one of our tests. Real carriers in such a crystal may hop as small polarons, which are left out.", "The remaining notes are on the crystal's structure and ground state.", "In our tests on oxides, the gap in r²SCAN with a U missed measured ones by 0.5 eV on average, and was about as often too wide as too narrow.", "r²SCAN+U can choose the wrong magnetic order, or give one to a crystal that really has none."], "caution": "Some of these results are doubtful; see the notes after them.", "values": {"electron_mass_mₑ": 3.1, "electron_masses_by_direction_mₑ": {"at 10° from [011]": 2.5, "at 28° from the normal to the ac plane": 3.0, "at 15° from a": 4.2}, "electron_density_of_states_mass_mₑ": 6.7, "effective_density_of_conduction_states_at_300_K_per_cm3": 4.3e+20, "distance_to_the_next_conduction_band_of_its_spin_eV": 0.01, "hole_mass_mₑ": 20, "hole_masses_by_direction_mₑ": {"at 2° from [101]": 9.9, "at 19° from [10−1]": 20, "normal to the ac plane": "over 50"}, "hole_density_of_states_mass_mₑ": 11, "effective_density_of_valence_states_at_300_K_per_cm3": 9.6e+20, "distance_to_the_next_valence_band_of_its_spin_eV": 0.01}, "structure": {"cell": {"a": 5.225, "b": 5.56, "c": 7.637, "alpha": 85.09, "beta": 89.98, "gamma": 89.99}, "sites": [["Mg", "1a", 0.0013, 0.0003, 0.0003], ["Nb", "1a", 0.501, 0.0813, 0.7896], ["Nb", "1a", 0.5011, 0.0731, 0.2846], ["Nb", "1a", 0.9976, 0.574, 0.7896], ["Nb", "1a", 0.9985, 0.5818, 0.2924], ["V", "1a", 0.4981, 0.4876, 0.4947], ["O", "1a", 0.0873, 0.627, 0.0557], ["O", "1a", 0.1985, 0.9095, 0.7715], ["O", "1a", 0.2102, 0.317, 0.3602], ["O", "1a", 0.3143, 0.4275, 0.7385], ["O", "1a", 0.3188, 0.7931, 0.3708], ["O", "1a", 0.3619, 0.1081, 0.0562], ["O", "1a", 0.5943, 0.1249, 0.5515], ["O", "1a", 0.6899, 0.4132, 0.2656], ["O", "1a", 0.7197, 0.825, 0.8586], ["O", "1a", 0.818, 0.9309, 0.2348], ["O", "1a", 0.8202, 0.2922, 0.8763], ["O", "1a", 0.8633, 0.6095, 0.5581]], "relaxed_in": "r²SCAN+U (U = 1 eV on V)", "starting_structure": "a calculated one from the Materials Project"}, "ground_state": {"method": "r²SCAN+U", "program": "dft", "energy_above_hull_meV_per_atom": 70, "magnetic_order": "antiferromagnetic"}, "notes_on_the_results": {"notes": ["Holes: 9.94 mₑ at 2° from [101], 19.9 at 19° from [10−1] and 360 normal to the ac plane, with a harmonic mean of 19.5. Their density-of-states mass, with all bands and valleys, is 11.4 mₑ. At the edge's own wavevector, the next band of its spin lies 0.09 eV lower. Among the states within 0.1 eV of the edge, that vertical distance falls to about 0.01 eV."], "on_the_method": {"known_error": "We have no test on magnets or on bands as narrow as its electrons' and holes', whose masses depend strongly on the functional and the U, and whose real carriers often hop as small polarons."}}, "run_times": {"this_property": ["r²SCAN+U single point with band energies, 6 runs (36 atoms, 96 k-points, spin-polarised): from 1.7 min (bands at 1 k-point) to 7.9 min (bands at 320 k-points) on 16 vCPUs (AMD EPYC), summing to 27 min.", "BoltzTraP2, band interpolation and Boltzmann transport (36 atoms, 18 bands, 577 irreducible k-points): 7 s on 4 vCPUs (AMD EPYC).", "Together these used 7.3 vCPU-hours."]}}